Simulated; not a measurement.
{"property": "formation energy and charge levels of a defect in a 2D semiconductor or insulator", "host": "monolayer ZrSe₂ (1T)", "formula": "ZrSe2", "defect": "Zr on a site of Se beside a vacancy on a site of Se in the same plane of atoms", "symbol": "Zr_Se–v_Se", "series": ["Atoms on a site of Se, beside a vacancy on a site of Se in the same plane of atoms, in monolayer ZrSe₂, with what is put in changing", "Monolayers with Zr on the site of an anion beside a vacancy on the site of an anion in the same plane of atoms, with the host changing"], "method": "Plane-wave PAW DFT in our DFT code, on a free-standing monolayer that repeats only in its plane, with no symmetry and no vibrations. r²SCAN+rVV10 made 96 rough relaxations in a cell of 36 sites at one k-point, from different sites, remade bonds, random moves and net spins, and from the lowest neutral shapes among 120 relaxations in a learned potential. The search had no starts from the learned potential PET-MAD. In 3,051 other cases its starts gave a neutral form over 0.1 eV (4% of a typical gap) below the other first starts' in 1.0%, and such a form of another defect in 2.4%. That test covered only neutral states. r²SCAN+rVV10 relaxed the lowest few at each charge in the main cell of 108 sites at Γ, and HSE06, which has no dispersion here, relaxed the lowest few of those, and each charge's shape at the next. r²SCAN+rVV10 also tried HSE06's lowest. rev-vdW-DF2 relaxed only r²SCAN+rVV10's lowest, or failing that HSE06's. Each of these three functionals has its own lattice, which is held. Forces were brought under 0.025 eV/Å. The charges from −2 to +2 were tried. The screened hybrid is a single point on HSE06's structure. It is r²SCAN with a share of exact exchange that follows the sheet's calculated screening, from 7% at short range to 100% at long range. Spin–orbit coupling is only in the values that name it, which are single points with any moment along the normal. Each listed charge's lowest state in the main cell was tested by our DFT code's search for lower electronic states. A charged cell is corrected to a lone defect by our own form of the dielectric-slab correction (after Komsa and others, Phys. Rev. X 4, 031044), with r²SCAN+rVV10's static polarisabilities and the far atoms' potentials.", "lab_check_and_known_error": "This kind missed its lab check for levels, sites and ionisation energies, and passed it for the type of doping. The levels were measured by tunnelling in Mo and W dichalcogenides on substrates, while these sheets are free, and are themselves uncertain by 0.1 to 0.35 eV. With spin–orbit shifts added, HSE06's one-electron levels missed 21 measured depths by 0.30 eV on average (14% of the gap, against a mark of 10%), mostly by being shallower, and ordered 87% of clearly different pairs rightly. Its charge transition levels missed 12 by 0.29 eV (15%), the screened hybrid's by 0.27 (14%), and both ordered only 55% rightly. HSE06 had the measured type of doping in 24 of 26 cases, and the site, shape or spin in 10 of 14, some of them measured on thicker crystals, and two hosts' ionisation energies missed by 3% on average. Before doubtful measurements were set aside those were 25 of 29, 10 of 15 and, for three hosts, 6%. No formation energy was checked against a measurement. In r²SCAN+rVV10, and mostly in Mo and W dichalcogenides, a cell about twice as large moved formation energies and levels by 0.02 eV on average (under 1% of the mean energy or gap), though a shallow carrier's can move by 0.2. In that functional VASP repeated 49 formation energies to 0.02 eV on average (0.7% of their mean size), and 99 levels to under 0.01 eV (0.3% of the gap). In 59 cases from across this kind, a search with three times the starts found an HSE06 state that was over 0.1 eV lower (4% of a typical gap) at 10 of 195 charges, by up to 0.85 eV, though at none in a Mo or W dichalcogenide.", "definitions": "A defect counts as named while its guests stay near their sites and no other atom leaves its own by most of a bond. Other defects of the same atoms, such as swaps, weren't searched in full. Charge transition levels are thermodynamic, between the lowest shapes and spins found at each charge, and include the weakly screened energy of charging a sheet in vacuum. Of the band gaps, only the screened hybrid's and G₀W₀'s have that energy too, so a level just beyond another method's edge (a negative depth) can be inside a free sheet's gap. The screened hybrid's depths can be a few tenths of an eV too large, as its gap is mostly wider than G₀W₀'s and lacks spin–orbit coupling. A substrate or a dielectric would narrow the gap, and make donors and acceptors shallower. A carrier spreads over the cell if its mean weight on the outer half of the atoms is over 60% of that on all. A charge that is only such a carrier isn't counted, and a method that doesn't hold a charge has no value for its levels. A defect that is positive at mid-gap acts as a donor, and one that is negative as an acceptor, while a neutral one may still be a deep trap. There two charges are given where a level lies within 0.1 eV, and a neutral defect's spread carrier counts as given up. The screening length is 2π times the in-plane polarisability. One-electron levels are Kohn–Sham eigenvalues above that method's valence band, aligned by the far atoms with no charge correction. They're among the ten bands on either side of the last filled one, less those that spread over the cell. Without spin or spin–orbit coupling each holds two electrons. HSE06's solid reservoirs have r²SCAN+rVV10's cells, which are scaled to its own minimum unless they hold layers, chains or molecules. In a limit that is rich in one of the host's elements, the monolayer sets the other's, and no further compound is considered. A method in which the monolayer is unstable against its elements has no such limits. Heights count from the bent sheet, and nearest atoms are in Å from the defect's middle, with z along the normal. Moments are Hirshfeld's. A small v is a vacancy.", "notes": ["Zr_Se–v_Se(+2) has a spin that may depend on the cell and its k-point, since carriers spread over the cell.", "Zr_Se–v_Se(+2) bends or strains the whole cell, so its energy depends on the cell's size.", "Zr_Se–v_Se(+1) has another spin within 0.05 eV in HSE06, so its spin is undecided.", "Zr_Se–v_Se(+1) bends or strains the whole cell, so its energy depends on the cell's size.", "Zr_Se–v_Se(0) has a spin that may depend on the cell and its k-point, since carriers spread over the cell.", "At the charge +1 the atoms ended as another defect than HSE06's, or didn't settle, in r²SCAN+rVV10, rev-vdW-DF2 and r²SCAN+rVV10 with spin–orbit coupling, so those values are left out.", "At the charge -1, r²SCAN+rVV10 didn't hold a further electron at the defect.", "At the charge -2, r²SCAN+rVV10 didn't hold a further electron at the defect.", "The charge +3 wasn't tried, and may be stable too."], "host_values": {"lattice_constants_Å": {"HSE06": [3.792], "r²SCAN+rVV10": [3.793], "rev-vdW-DF2": [3.777]}, "bonds_in_HSE06_Å": {"Zr–Se": [2.69]}, "band_gap_eV": {"HSE06": 1.21, "screened hybrid": 1.82, "r²SCAN+rVV10": 0.84, "rev-vdW-DF2": 0.46, "r²SCAN+rVV10 with spin–orbit coupling": 0.69, "G₀W₀ from r²SCAN, on HSE06's structure": 1.74}, "valence_band_from_the_vacuum_eV": {"HSE06": -6.18, "screened hybrid": -6.5, "r²SCAN+rVV10": -5.99, "rev-vdW-DF2": -5.76, "r²SCAN+rVV10 with spin–orbit coupling": -5.83}, "static_screening_length_in_r²SCAN+rVV10_Å": 169.1, "carriers_trapped_by_the_perfect_sheet": {"about": "In the same cells and methods, the sheet with no defect was searched for a pair of holes or of electrons that traps itself, from joined atoms and broken bonds, and in HSE06 for a single carrier, from a few distortions. A positive depth means that they are lower trapped than in the band, and a negative one that the state is metastable. No barrier to trapping was calculated, and none of this was checked against a measurement.", "states": [{"carriers": "two holes", "structure_in_HSE06": "Of the host's atoms, these have drawn together: Se–Se from 3.79 to 2.39 Å. Of the host's atoms, these have drawn apart: Se–Zr from 2.69 to 3.69 Å (×2). The sheet bends by 0.3 Å across the cell.", "transition": "(+2/0)", "above_the_valence_band_eV": {"HSE06": -0.48, "screened hybrid": -0.25, "r²SCAN+rVV10": -0.73}}]}, "formation_energy_eV_per_formula_unit": {"HSE06": -4.71, "r²SCAN+rVV10": -4.49, "rev-vdW-DF2": -3.9}}, "formation_energy_when_neutral_eV": {"caution": "Some of these results are doubtful; see the notes after them.", "from hcp Zr and solid Se (P3_121)": {"HSE06": 6.65, "r²SCAN+rVV10": 6.51, "rev-vdW-DF2": 5.3}, "Zr-rich": {"HSE06": 1.95, "r²SCAN+rVV10": 2.02, "rev-vdW-DF2": 1.4}, "Se-rich": {"HSE06": 11.36, "r²SCAN+rVV10": 10.99, "rev-vdW-DF2": 9.19}, "notes_on_the_results": {"caution": ["A carrier spreads over the cell, so this value depends on the cell's size. In r²SCAN+rVV10 it moves by +0.45 eV from Γ to the zone's boundary. The defect bends or strains the whole cell, so its energies depend on the cell's size, and a substrate would change them."]}}, "energy_to_part_it_into_its_two_neutral_defects_eV": {"HSE06": 0.33, "r²SCAN+rVV10": 0.32, "rev-vdW-DF2": 0.14}, "charge_with_the_Fermi_level_at_mid_gap": {"HSE06": "+2", "screened hybrid": "+2"}, "charges_stable_within_the_gap": {"HSE06": [2, 1, 0], "screened hybrid": [2, 1, 0]}, "charge_transition_levels": [{"transition": "(+2/+1)", "caution": "Some of these results are doubtful; see the notes after them.", "from_the_vacuum_eV": {"HSE06": -5.43, "screened hybrid": -5.45}, "above_the_valence_band_eV": {"HSE06": 0.75, "screened hybrid": 1.04}, "below_the_conduction_band_eV": {"HSE06": 0.46, "screened hybrid": 0.78}, "notes_on_the_results": {"caution": ["A carrier spreads over the cell at one of the two charges, so this value depends on the cell's size. At the charge +2 the same atoms were 0.8 eV lower as another defect, in r²SCAN+rVV10's rough search, which isn't counted. At the charge +1 the same atoms were 0.5 eV lower as another defect, in r²SCAN+rVV10, which isn't counted."]}}, {"transition": "(+1/0)", "caution": "Some of these results are doubtful; see the notes after them.", "from_the_vacuum_eV": {"HSE06": -5.15, "screened hybrid": -5.17}, "above_the_valence_band_eV": {"HSE06": 1.03, "screened hybrid": 1.33}, "below_the_conduction_band_eV": {"HSE06": 0.18, "screened hybrid": 0.5}, "notes_on_the_results": {"caution": ["A carrier spreads over the cell, so this is a shallow, band-like level whose depth is mostly set by the cell's size, above all in the screened hybrid. At the charge +1 the same atoms were 0.5 eV lower as another defect, in r²SCAN+rVV10, which isn't counted."]}}], "agreement_of_the_methods": "HSE06, r²SCAN+rVV10 and rev-vdW-DF2 agree on the sign of the formation energy from the elements, and span 1.35 eV, or 20% of the largest. HSE06 and screened hybrid agree on its charge at mid-gap. From the vacuum, the 2 functionals' (+2/+1) levels span 0.02 eV, or 2% of HSE06's gap. From the vacuum, the 2 functionals' (+1/0) levels span 0.02 eV, or 2% of HSE06's gap.", "states": [{"charge": 2, "method": "HSE06", "net_spin_μB": 2, "structure": "One Se lies 1.54 Å from the sheet's middle plane, in line with a site of Se on the sheet's far side along the normal, with 4 Zr at 2.72, 2.77, 2.83 and 2.85 Å. One Zr lies 0.37 Å outwards and 0.96 Å sideways from a site of Se, with 4 Se at 2.72 (×3) and 3.28 Å and 4 Zr at 2.94, 2.96, 3.67 and 3.94 Å. A site of Se is empty, and around it Zr–Zr is 3.84, 4.11 and 4.41 Å, against 3.79 Å in the perfect sheet. A site of Se is empty, and around it Zr–Zr is 3.78, 4.11 and 4.31 Å, against 3.79 Å in the perfect sheet. The sheet bends by 0.6 Å across the cell.", "largest_moments_μB": ["Zr 0.49", "Zr 0.27", "Zr 0.13", "Zr 0.11", "Zr 0.08", "Zr 0.06", "Zr 0.06"], "Bader_charges_e": ["Se -1.21", "Zr +1.06"], "electrons_spread_over_the_cell": 1, "one_electron_levels_in_the_gap_eV": {"HSE06": ["0.36: up, filled, 72% on Zr, 28% on Se", "0.57: up, filled, 64% on Zr, 36% on Se", "0.06: down, filled, 72% on Zr, 28% on Se", "0.62: down, filled, 72% on Zr, 28% on Se"], "r²SCAN+rVV10 with spin–orbit coupling": ["0.21: filled", "0.34: filled", "0.43: filled"]}, "charge_correction_eV": 1.79, "nearest_atoms": ["Se 0.13 0.01 1.00", "Zr -0.52 -2.61 1.36", "Se -1.57 -5.10 1.05", "Se -3.16 -1.95 1.08", "Zr 0.20 2.25 -0.62", "Zr 1.98 -1.08 -0.84", "Zr -1.53 -1.16 -1.00", "Zr 0.14 -4.23 -1.03", "Zr -3.90 2.52 -0.49", "Zr 4.30 2.54 -0.49", "Se 1.80 -4.91 1.07", "Se 0.21 4.17 1.25", "Se 0.23 0.28 -2.44", "Se 3.64 -1.86 1.08", "Se -3.58 4.38 1.37", "Se -5.31 1.30 1.35", "Se 3.98 4.40 1.36", "Se 5.74 1.31 1.32", "Zr -3.60 -4.22 -0.51", "Se -1.74 3.46 -1.79", "Se 2.15 3.45 -1.80", "Se 3.99 0.29 -1.87", "Se -3.64 0.30 -1.90", "Se -1.88 -3.28 -2.47"], "next_states_found": [{"higher_by_eV": {"HSE06": 0.36}, "net_spin_μB": 0, "structure": "One Zr lies 0.39 Å outwards and 1.28 Å sideways from a site of Se, with 3 Se at 2.56, 2.66 and 3.22 Å and 4 Zr at 2.87, 3.05, 3.67 and 4.02 Å. A site of Se is empty, and around it Zr–Zr is 4.33, 4.47 and 4.59 Å, against 3.79 Å in the perfect sheet. The two sites are 3.80 Å apart, in one plane of atoms. Of the host's atoms, these have drawn together: Zr–Zr from 3.79 to 3.37 Å. The sheet bends by 0.6 Å across the cell."}, {"higher_by_eV": {"HSE06": 0.43}, "net_spin_μB": 0, "structure": "One Zr lies 0.10 Å inwards and 1.30 Å sideways from a site of Se, with 3 Se at 2.61, 2.65 and 2.78 Å and 4 Zr at 2.98 (×2), 3.35 and 3.72 Å. A site of Se is empty, and around it Zr–Zr is 4.33 and 4.50 (×2) Å, against 3.79 Å in the perfect sheet. The two sites are 3.79 Å apart, in one plane of atoms. The sheet bends by 0.5 Å across the cell."}]}, {"charge": 1, "method": "HSE06", "net_spin_μB": 1, "structure": "One Se lies 0.03 Å beyond the sheet's outer plane of atoms, in line with a site of Se on the sheet's far side along the normal, with 4 Zr at 2.73, 2.76, 2.83 and 2.86 Å. One Zr lies 0.43 Å outwards and 1.10 Å sideways from a site of Se, with 3 Se at 2.64, 2.71 and 2.76 Å and 4 Zr at 2.86, 2.98, 3.70 and 3.77 Å. A site of Se is empty, and around it Zr–Zr is 3.80, 4.10 and 4.38 Å, against 3.79 Å in the perfect sheet. A site of Se is empty, and around it Zr–Zr is 3.75, 4.13 and 4.32 Å, against 3.79 Å in the perfect sheet. Of the host's atoms, these have drawn together: Zr–Zr from 3.79 to 3.44 Å. The sheet bends by 0.5 Å across the cell.", "largest_moments_μB": ["Zr 0.34", "Zr 0.24", "Zr 0.09", "Zr 0.08"], "Bader_charges_e": ["Se -1.23", "Zr +0.98"], "one_electron_levels_in_the_gap_eV": {"HSE06": ["0.38: up, filled, 76% on Zr, 24% on Se", "0.63: up, filled, 65% on Zr, 35% on Se", "0.89: up, filled, 65% on Zr, 35% on Se", "0.08: down, filled, 72% on Zr, 28% on Se", "0.56: down, filled, 73% on Zr, 27% on Se", "0.94: down, filled, 66% on Zr, 34% on Se"]}, "charge_correction_eV": 0.5, "nearest_atoms": ["Se 0.16 0.02 1.12", "Zr -0.69 -2.57 1.51", "Se -3.22 -1.90 1.16", "Se -1.49 -5.15 1.24", "Zr 0.23 2.18 -0.55", "Zr 2.00 -1.12 -0.70", "Zr -1.49 -1.19 -0.87", "Zr 0.15 -4.22 -0.83", "Zr 4.35 2.50 -0.43", "Zr -3.85 2.47 -0.53", "Se 0.25 4.16 1.30", "Se 3.71 -1.92 1.16", "Se 0.31 0.22 -2.35", "Se 1.94 -5.06 1.17", "Se -3.55 4.34 1.35", "Se 4.05 4.37 1.41", "Se -5.29 1.29 1.31", "Se 5.82 1.28 1.37", "Zr -3.43 -4.17 -0.39", "Se 2.20 3.39 -1.73", "Se -1.67 3.42 -1.77", "Se 4.02 0.23 -1.79", "Se -3.57 0.24 -1.91", "Se -1.79 -3.31 -2.41"], "next_states_found": [{"higher_by_eV": {"HSE06": 0.04}, "net_spin_μB": 3, "structure": "One Se lies 0.01 Å beyond the sheet's outer plane of atoms, in line with a site of Se on the sheet's far side along the normal, with 4 Zr at 2.71, 2.77, 2.80 and 2.86 Å. One Zr lies 0.37 Å outwards and 0.97 Å sideways from a site of Se, with 4 Se at 2.71, 2.73 (×2) and 3.40 Å and 4 Zr at 2.92, 2.95, 3.51 and 3.86 Å. A site of Se is empty, and around it Zr–Zr is 3.82, 4.06 and 4.38 Å, against 3.79 Å in the perfect sheet. A site of Se is empty, and around it Zr–Zr is 3.79, 4.15 and 4.39 Å, against 3.79 Å in the perfect sheet. Of the host's atoms, these have drawn together: Zr–Zr from 3.79 to 3.44 Å. The sheet bends by 0.6 Å across the cell."}, {"higher_by_eV": {"HSE06": 0.36}, "net_spin_μB": 1, "structure": "One Zr lies 0.47 Å outwards and 1.37 Å sideways from a site of Se, with 2 Se at 2.57 and 2.60 Å and 4 Zr at 2.94, 2.98, 3.50 and 4.11 Å. A site of Se is empty, and around it Zr–Zr is 4.35, 4.46 and 4.53 Å, against 3.79 Å in the perfect sheet. The two sites are 3.80 Å apart, in one plane of atoms. Of the host's atoms, these have drawn together: Zr–Zr from 3.79 to 3.38 Å and Zr–Zr from 3.79 to 3.41 Å. The sheet bends by 0.4 Å across the cell."}]}, {"charge": 0, "method": "HSE06", "net_spin_μB": 2, "structure": "One Se lies 1.56 Å from the sheet's middle plane, in line with a site of Se on the sheet's far side along the normal, with 4 Zr at 2.72, 2.75, 2.84 and 2.87 Å. One Zr lies 0.38 Å outwards and 1.03 Å sideways from a site of Se, with 4 Se at 2.70 (×2), 2.75 and 3.39 Å and 4 Zr at 2.92 (×2), 3.71 and 3.84 Å. A site of Se is empty, and around it Zr–Zr is 3.81, 4.15 and 4.42 Å, against 3.79 Å in the perfect sheet. A site of Se is empty, and around it Zr–Zr is 3.75, 4.15 and 4.34 Å, against 3.79 Å in the perfect sheet. The sheet bends by 0.5 Å across the cell.", "largest_moments_μB": ["Zr 0.20", "Zr 0.17", "Zr 0.16", "Zr 0.14", "Zr 0.10", "Zr 0.09", "Zr 0.07"], "Bader_charges_e": ["Se -1.23", "Zr +1.00"], "electrons_spread_over_the_cell": 1, "one_electron_levels_in_the_gap_eV": {"HSE06": ["0.06: up, filled, 74% on Zr, 26% on Se", "0.51: up, filled, 74% on Zr, 26% on Se", "0.78: up, filled, 69% on Zr, 31% on Se", "0.95: up, filled, 65% on Zr, 35% on Se", "0.06: down, filled, 74% on Zr, 26% on Se", "0.56: down, filled, 74% on Zr, 26% on Se", "0.80: down, filled, 70% on Zr, 30% on Se"], "r²SCAN+rVV10 with spin–orbit coupling": ["0.21: filled", "0.39 (×2): filled"]}, "nearest_atoms": ["Se 0.14 0.01 1.08", "Zr -0.58 -2.62 1.42", "Se -3.16 -1.92 1.14", "Se -1.55 -5.12 1.15", "Zr 0.22 2.20 -0.54", "Zr 1.99 -1.09 -0.77", "Zr -1.52 -1.17 -0.94", "Zr 0.12 -4.22 -0.91", "Zr 4.35 2.54 -0.43", "Zr -3.92 2.50 -0.46", "Se 1.85 -4.97 1.14", "Se 0.23 4.19 1.30", "Se 3.66 -1.86 1.13", "Se 0.26 0.29 -2.39", "Se -3.59 4.38 1.39", "Se 4.03 4.41 1.39", "Se -5.34 1.29 1.37", "Se 5.80 1.31 1.36", "Zr -3.55 -4.20 -0.43", "Se 2.17 3.41 -1.73", "Se -1.73 3.42 -1.73", "Se 4.01 0.28 -1.82", "Se -3.62 0.28 -1.88", "Se -1.84 -3.29 -2.42"], "next_states_found": [{"higher_by_eV": {"HSE06": 0.34}, "net_spin_μB": 0, "structure": "One Zr lies 0.50 Å beyond the sheet's outer plane of atoms, with 2 Se at 2.56 and 2.59 Å and 4 Zr at 2.95 (×2), 3.45 and 4.13 Å. A site of Se is empty, and around it Zr–Zr is 3.35, 3.75 and 3.88 Å, against 3.79 Å in the perfect sheet. A site of Se is empty, and around it Zr–Zr is 4.35, 4.45 and 4.52 Å, against 3.79 Å in the perfect sheet. The two sites are 3.79 Å apart, in one plane of atoms. Of the host's atoms, these have drawn together: Zr–Zr from 3.79 to 3.35 Å and Zr–Zr from 3.79 to 3.41 Å. The sheet bends by 0.4 Å across the cell."}, {"higher_by_eV": {"HSE06": 0.37}, "net_spin_μB": 2, "structure": "One Zr lies 0.43 Å outwards and 1.33 Å sideways from a site of Se, with 2 Se at 2.58 and 2.61 Å and 4 Zr at 2.92, 2.97, 3.52 and 4.03 Å. A site of Se is empty, and around it Zr–Zr is 4.36, 4.46 and 4.55 Å, against 3.79 Å in the perfect sheet. The two sites are 3.80 Å apart, in one plane of atoms. Of the host's atoms, these have drawn together: Zr–Zr from 3.79 to 3.38 Å and Zr–Zr from 3.79 to 3.42 Å. The sheet bends by 0.4 Å across the cell."}]}], "lowest_neutral_shapes_of_the_search": [{"method": "r²SCAN+rVV10, roughly, in the small cell", "above_the_lowest_eV": 0.0, "net_spin_μB": 2, "structure": "One Se lies 0.11 Å beyond the sheet's outer plane of atoms, in line with a site of Se on the sheet's far side along the normal, with 4 Zr at 2.76 (×2), 2.80 and 2.90 Å. One Zr lies 0.45 Å outwards and 1.14 Å sideways from a site of Se, with 3 Se at 2.67 and 2.77 (×2) Å and 4 Zr at 2.90, 2.93 and 3.62 (×2) Å. A site of Se is empty, and around it Zr–Zr is 3.82, 4.04 and 4.42 Å, against 3.79 Å in the perfect sheet. A site of Se is empty, and around it Zr–Zr is 3.78, 4.23 and 4.47 Å, against 3.79 Å in the perfect sheet. The sheet bends by 0.2 Å across the cell."}, {"method": "r²SCAN+rVV10, roughly, in the small cell", "above_the_lowest_eV": 0.46, "net_spin_μB": 0, "structure": "One Zr lies 0.53 Å beyond the sheet's outer plane of atoms, with 2 Se at 2.61 and 2.63 Å and 4 Zr at 2.93, 3.01, 3.48 and 4.12 Å. A site of Se is empty, and around it Zr–Zr is 3.40, 3.81 and 3.97 Å, against 3.79 Å in the perfect sheet. A site of Se is empty, and around it Zr–Zr is 4.35, 4.48 and 4.51 Å, against 3.79 Å in the perfect sheet. The two sites are 3.79 Å apart, in one plane of atoms. Of the host's atoms, these have drawn together: Zr–Zr from 3.79 to 3.40 Å and Zr–Zr from 3.79 to 3.42 Å. The sheet bends by 0.1 Å across the cell."}, {"method": "r²SCAN+rVV10, roughly, in the small cell", "above_the_lowest_eV": 0.58, "net_spin_μB": 0, "structure": "One Zr lies 0.03 Å beyond the sheet's outer plane of atoms, in a hollow, with 3 Se at 2.62 (×2) and 2.78 Å and 4 Zr at 2.98, 3.01, 3.24 and 3.87 Å. A site of Se is empty, and around it Zr–Zr is 3.63, 3.88 and 4.65 Å, against 3.79 Å in the perfect sheet. A site of Se is empty, and around it Zr–Zr is 4.43, 4.45 and 4.50 Å, against 3.79 Å in the perfect sheet. The two sites are 3.79 Å apart, in one plane of atoms."}, {"method": "r²SCAN+rVV10, roughly, in the small cell", "above_the_lowest_eV": 0.93, "net_spin_μB": 2, "structure": "One Se lies 0.17 Å beyond the sheet's outer plane of atoms, in a hollow, with 4 Zr at 2.71 (×2), 2.78 and 2.88 Å. One Zr lies 0.49 Å outwards and 1.34 Å sideways from a site of Se, with 3 Se at 2.62 and 2.71 (×2) Å and 4 Zr at 2.93, 2.96, 3.49 and 3.51 Å. A site of Se is empty, and around it Zr–Zr is 4.44, 4.51 and 4.67 Å, against 3.79 Å in the perfect sheet. A site of Se is empty, and around it Zr–Zr is 4.00, 4.15 and 4.28 Å, against 3.79 Å in the perfect sheet. Of the host's atoms, these have drawn together: Zr–Zr from 3.79 to 3.33 Å (×2) and Zr–Zr from 3.79 to 3.44 Å. The sheet bends by 0.2 Å across the cell."}], "run_times": ["r²SCAN+rVV10 single point in our DFT code (36 atoms): 15 s on 4 vCPUs (AMD EPYC).", "r²SCAN+rVV10 rough relaxations of the search, up to eight in turn, in our DFT code, 17 runs (35 atoms): 275 to 3,128 s each on 4 vCPUs (AMD EPYC 9755).", "relaxations with a learned potential, and not DFT (35 atoms): 4 s on one shared H100.", "r²SCAN+rVV10 single point in our DFT code, 5 runs (107 to 108 atoms): 42 to 851 s each on 16 vCPUs (AMD EPYC, AMD EPYC 9755).", "r²SCAN+rVV10 relaxation in our DFT code, 18 runs (107 atoms): 248 to 1,594 s each on 16 vCPUs (AMD EPYC 9755, Intel Xeon 6975P-C).", "HSE06 single point in our DFT code (108 atoms): 16 s on one H200.", "HSE06 relaxation in our DFT code, 17 runs (107 atoms): 15 to 80 s each on one H100.", "HSE06 search for a lower electronic state in our DFT code, 3 runs (107 atoms): 51 to 58 s each on one H100.", "r²SCAN+rVV10 search for a lower electronic state in our DFT code, 3 runs (107 atoms): 1,034 to 1,902 s each on 16 vCPUs (AMD EPYC 9755).", "screened hybrid single point in our DFT code (108 atoms): 32 s on one H200.", "screened hybrid single point with a search for a lower electronic state in our DFT code, 3 runs (107 atoms): 151 to 229 s each on one H100.", "rev-vdW-DF2 single point in our DFT code (108 atoms): 57 s on 16 vCPUs (AMD EPYC).", "rev-vdW-DF2 relaxation with a search for a lower electronic state in our DFT code, 3 runs (107 atoms): 341 to 743 s each on 16 vCPUs (AMD EPYC 9755).", "r²SCAN+rVV10 spin–orbit single point in our DFT code (108 atoms): 15 s on one H200.", "r²SCAN+rVV10 spin–orbit single point with a search for a lower electronic state in our DFT code, 3 runs (107 atoms): 75 to 110 s each on one H100."]}